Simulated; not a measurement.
{"title": "the dangling bond of (*Si)₂(*SiH)Si• taking F from COF₂, on Si(100)-(2×1), with one H on each dimer atom", "sort": "a dangling bond's halogenation", "process": "chemical etching, by neutral molecules or atoms in a vacuum, with no ions, light or solvent", "equation": "(*Si)₂(*SiH)Si• + COF₂(g) → (*Si)₂(*SiH)SiF + COF(g)", "notation": "A star marks an atom that is bound to the rest of the solid, a dot a dangling bond, and (g) one molecule or atom in the gas.", "surface": "Si(100)-(2×1), with one H on each dimer atom. On the reacting Si atom, H was taken off, which leaves a dangling bond.", "molecules": ["COF₂, carbonyl fluoride"], "series": [{"series": "A dangling bond takes a halogen from a molecule (the surface: Si(100)-(2×1), with one H on each dimer atom; the site: 1; the atom's end groups: none; the atom's bonds to the solid: 3)", "what_changes": "the etchant", "here": "COF₂"}, {"series": "A dangling bond takes a halogen from a molecule (the etchant: COF₂; the atom's end groups: none; the atom's bonds to the solid: 3)", "what_changes": "the surface and its site", "here": "Si(100)-(2×1), with one H on each dimer atom; site 1; (*Si)₂(*SiH)Si"}], "method": {"slab": "The slab was cut from the bulk crystal, with 7 atomic layers and an H-capped back. The lowest 2 layers and their H are held. For this record DFT relaxed all but the 32 held atoms of the slab's 79 (Si₅₆H₂₃), in a periodic cell of 10.87 by 10.87 Å at 90° (1.18 nm²) that is 25 Å high. The cell's sides and the held atoms' places were set beforehand, with our DFT code, another plane-wave PAW code.", "dft": "Plane-wave PAW DFT in VASP 6.6.1, with a cutoff of 500 eV, a 2×2 mesh of k-points shifted from Γ by 0.5 and 0.5 of a step, Gaussian smearing of 0.01 eV and a dipole correction. Each gas is one molecule in a box, at the same cutoff. The PAW datasets are VASP's C_GW_new, F_GW_new, H_GW, O_GW_new and Si, whose projectors are applied in real space on slabs. Structures were converged on r²SCAN+rVV10's own forces, to 0.03 eV/Å unless a doubt says otherwise, by our optimiser, in which a learned potential only chooses the next point. Each energy is then a single point from a fresh start, with its total moment held at a whole number. Where a closed shell on a slab had orbitals that polarise easily, or a narrow gap, a start with opposed moments was tried too, and a triplet if that won, if the gap was narrow or, in r²SCAN+rVV10, if one atom had filled and empty levels close together. A molecule with a small gap was tried at other total moments. Other methods began from r²SCAN+rVV10's moments, and on a slab kept an open shell's total. The lowest state is given, and that search can miss a lower one. The values in HSE06-D3(BJ), rev-vdW-DF2 and RPBE are such single points on r²SCAN+rVV10's structures, and not those methods' own minima or saddles. RPBE has no dispersion term, so can put a state that dispersion binds, as it does a large adsorbed molecule, far too high. Short launches in RPBE start each run, seed its spins, and print the charges of r²SCAN+rVV10's orbitals, which they then hold still. Their energies and forces, of which VASP can warn, aren't used. HSE06's exact exchange is on VASP's coarser grid (PRECFOCK = Fast), which by an estimate puts about 1% of such cases off by 0.02 to 0.05 eV, or over 10% of a small value.", "search": "Paths were searched with the potential PET-MAD (PET-MAD-S 1.6, learned from r²SCAN without spin), with D3(BJ) added. From 1 choice of reacting atoms it relaxed 112 poses with the bonds half made, tried to climb from 18 of them to saddles, and drove the bonds from 10 other starts, and found 14 paths, repeats included. One of the lowest paths was then tried in DFT. Each saddle has a negative curvature in DFT, and was followed down on both sides. A lower path, or another reaction altogether, may exist. Any barrier between the gas and the path's start wasn't searched for in DFT. Beside those counts, a second search from 40 new starts, with another learned potential, offered DFT no further path. The lowest product was also sought by a second search, from new starts.", "clusters": "A value “on a cluster” is the slab's in HSE06-D3(BJ), plus the named method's less HSE06-D3(BJ)'s on CH9F2OSi4, which is cut from each structure around the reacting atoms, with H on its 8 cut bonds. A gas is its own cluster. Those runs are PySCF's, all-electron and scalar-relativistic (X2C), with density fitting and no counterpoise correction. The functionals are in x2c-TZVPPall with added diffuse functions, and the VV10 and rVV10 terms are evaluated on densities that were converged without them. CCSD(T) is on restricted Hartree–Fock orbitals in x2c-TZVPPall, with a frozen core, and without the empty natural orbitals that MP2 and HSE06 hardly fill. MP2 adds those orbitals and the step to x2c-QZVPPall with diffuse functions, without extrapolating. Whatever the cluster leaves out, such as most of a molecule's binding by dispersion, stays the hybrid's. As a test of the cut, the change from r²SCAN+rVV10 to HSE06-D3(BJ) in the barrier differs by 0.06 eV between cluster and slab, or 5% of that value. In six steps of deposition, ωB97M-V's values on a cluster lay a mean 0.07 eV (6%) from its values on the whole slab in our DFT code, mostly binding more, and 0.19 eV (25%) for one adsorption.", "zero_point_terms": "They are harmonic, from the vibrations of 9 atoms at and around the reacting bonds, with all the others held. DFT's are from central differences of 0.03 Å, which soften the turning of an X–H, so that a free H₂'s or HF's reads up to about 200i cm⁻¹. "}, "known_errors": ["For five abstractions of H from silanes and germane by H or Br atoms in the gas, whose measured activation energies are 0.03 to 0.22 eV, r²SCAN+rVV10 and HSE06-D3(BJ) gave no barrier, and CCSD(T) on r²SCAN+rVV10's paths was 67% too low, so all missed our mark. These checks, and any counts of repeated searches, are from calculations in our DFT code, another code. The quickest 26 of 28 steps that were searched afresh in both codes had the same sort of outcome, though in one a search found only a part of the path. Their r²SCAN+rVV10 barriers and other energies differed by a mean 0.018 eV (under 2%), and by at most 0.05 eV but for two reaction energies (0.13 and 0.28 eV), whose searches probably found different products. The other 2 weren't compared.", "In a random 44 steps with a whole barrier, a harder search from another seed moved that by a mean 0.04 eV (3%), and lowered no highest saddle by over 0.05 eV, but in two it found only a barrier 0.3 or 0.5 eV (5 or 48%) higher. Of eight with a partial or stray path, it lowered one by 1.05 eV (75% of those barriers' mean). Of 11 with no barrier, it gave a saddle in one. ", "Energies are electronic ones, extrapolated to no smearing, with no zero-point, thermal or entropy terms and no spin–orbit coupling. They hold for this slab and coverage, and the slab's size wasn't varied for this case."], "doubts": ["Semilocal DFT spreads an unpaired electron too widely, which usually lowers a radical's barriers, and can remove them.", "This is the flat monohydride, whereas a wafer that was last cleaned in HF is rougher and richer in H."], "reacting_bonds": {"mechanism_searched": "The reacting Si atom takes F from the molecule, whose rest leaves as a radical.", "site_and_mechanism": "directly", "bonds_to_form": ["Si49–F82"], "bonds_to_break": ["F82–C80"]}, "outcome": "One saddle was found on the path.", "values": [{"quantity": "barrier", "definition": "The energy of the saddle less that of the path's start.", "eV": {"r²SCAN+rVV10": 1.07, "CCSD(T) on a cluster": null, "HSE06-D3(BJ)": 1.36, "rev-vdW-DF2": 0.87, "RPBE": 0.99, "ωB97M-V on a cluster": 1.45}, "agreement": "The slab's 3 methods with dispersion span 0.49 eV, or 46% of r²SCAN+rVV10's value.", "zero_point_term_to_add_eV": {"r²SCAN+rVV10": -0.08}}, {"quantity": "saddle's energy from the gas", "definition": "The energy of the saddle less that of the reactants apart. It's negative where the saddle lies below the gas's level.", "eV": {"r²SCAN+rVV10": 0.84, "CCSD(T) on a cluster": null, "HSE06-D3(BJ)": 1.14, "rev-vdW-DF2": 0.66, "RPBE": 1.15, "ωB97M-V on a cluster": 1.25}, "agreement": "The slab's 3 methods with dispersion agree on the sign, and span 0.48 eV, or 57% of r²SCAN+rVV10's value. RPBE, without dispersion, has the same sign as r²SCAN+rVV10.", "zero_point_term_to_add_eV": {"r²SCAN+rVV10": -0.06}}, {"quantity": "reverse barrier", "definition": "The energy of the saddle less that of the path's end.", "eV": {"r²SCAN+rVV10": 1.6, "CCSD(T) on a cluster": null, "HSE06-D3(BJ)": 1.7, "rev-vdW-DF2": 1.34, "RPBE": 1.45, "ωB97M-V on a cluster": 1.99}, "agreement": "The slab's 3 methods with dispersion span 0.36 eV, or 22% of r²SCAN+rVV10's value.", "zero_point_term_to_add_eV": {"r²SCAN+rVV10": -0.01}}, {"quantity": "largest rise", "definition": "Each method's own largest rise from one state to a later one, between the reactants and the products, among the states that it calculated. In r²SCAN+rVV10 it's from the path's start to the saddle.", "eV": {"r²SCAN+rVV10": 1.07, "CCSD(T) on a cluster": null, "HSE06-D3(BJ)": 1.36, "rev-vdW-DF2": 0.87, "RPBE": 1.15, "ωB97M-V on a cluster": 1.45}, "agreement": "The slab's 3 methods with dispersion span 0.49 eV, or 46% of r²SCAN+rVV10's value.", "zero_point_term_to_add_eV": {"r²SCAN+rVV10": -0.08}}, {"quantity": "adsorption energy", "definition": "The energy of the path's start less that of the reactants apart. It's negative where the gas binds, before it reacts. Only places near the reacting sites were searched.", "eV": {"r²SCAN+rVV10": -0.23, "CCSD(T) on a cluster": -0.2, "HSE06-D3(BJ)": -0.22, "rev-vdW-DF2": -0.21, "RPBE": 0.16, "ωB97M-V on a cluster": -0.2}, "agreement": "The slab's 3 methods with dispersion agree on the sign, and span 0.02 eV, or 9% of r²SCAN+rVV10's value. RPBE, without dispersion, has the opposite sign to r²SCAN+rVV10.", "zero_point_term_to_add_eV": {"r²SCAN+rVV10": 0.01}}, {"quantity": "reaction energy", "definition": "The energy of the products apart less that of the reactants apart. It's negative where the step releases energy. The surface after was relaxed from this path's end, and may not be in its lowest form.", "eV": {"r²SCAN+rVV10": -0.52, "CCSD(T) on a cluster": -0.59, "HSE06-D3(BJ)": -0.36, "rev-vdW-DF2": -0.47, "RPBE": -0.48, "ωB97M-V on a cluster": -0.53}, "agreement": "The slab's 3 methods with dispersion agree on the sign, and span 0.16 eV, or 31% of r²SCAN+rVV10's value. RPBE, without dispersion, has the same sign as r²SCAN+rVV10.", "zero_point_term_to_add_eV": {"r²SCAN+rVV10": -0.08}}, {"quantity": "reaction energy before anything leaves", "definition": "The energy of the path's end less that of the reactants apart.", "eV": {"r²SCAN+rVV10": -0.76, "CCSD(T) on a cluster": -0.79, "HSE06-D3(BJ)": -0.56, "rev-vdW-DF2": -0.68, "RPBE": -0.3, "ωB97M-V on a cluster": -0.74}, "agreement": "The slab's 3 methods with dispersion agree on the sign, and span 0.20 eV, or 26% of r²SCAN+rVV10's value. RPBE, without dispersion, has the same sign as r²SCAN+rVV10.", "zero_point_term_to_add_eV": {"r²SCAN+rVV10": -0.05}}, {"quantity": "desorption energy of what leaves", "definition": "The energy of the products apart less that of the path's end. It includes the surface's relaxation afterwards, and no barrier to it was searched for.", "eV": {"r²SCAN+rVV10": 0.24, "CCSD(T) on a cluster": 0.2, "HSE06-D3(BJ)": 0.2, "rev-vdW-DF2": 0.21, "RPBE": -0.18, "ωB97M-V on a cluster": 0.21}, "agreement": "The slab's 3 methods with dispersion agree on the sign, and span 0.04 eV, or 17% of r²SCAN+rVV10's value. RPBE, without dispersion, has the opposite sign to r²SCAN+rVV10.", "zero_point_term_to_add_eV": {"r²SCAN+rVV10": -0.03}}], "rate_constants": {"about": "log₁₀ of rates in s⁻¹ over one saddle at one site, by harmonic transition-state theory. Each takes its method's energies, and r²SCAN+rVV10's quantum vibrations of the atoms that the zero-point terms cover, with those under 50 cm⁻¹ raised to that. The spread is that of the methods with dispersion. It isn't the whole error, since tunnelling, other paths, anharmonic motion and the other atoms' entropy are left out. None is given where a barrier is too low for the theory, or from a molecule that the method binds by under 3kT. They haven't been checked against measurements, and aren't rates of growth or etching.", "tables": [{"of": "From the gas over the saddle. It's for a free site and an ideal gas at 1 Torr, and holds while adsorbed molecules mostly desorb again. None is given where they would mostly fill the site.", "rates": [{"celsius": 25, "log10_per_second": {"r²SCAN+rVV10": -11.5, "HSE06-D3(BJ)": -16.6, "rev-vdW-DF2": -8.5, "RPBE": -16.9, "ωB97M-V on a cluster": -18.5}, "spread_in_decades": 10.0}, {"celsius": 250, "log10_per_second": {"r²SCAN+rVV10": -5.4, "HSE06-D3(BJ)": -8.3, "rev-vdW-DF2": -3.7, "RPBE": -8.4, "ωB97M-V on a cluster": -9.3}, "spread_in_decades": 5.6}, {"celsius": 600, "log10_per_second": {"r²SCAN+rVV10": -1.8, "HSE06-D3(BJ)": -3.6, "rev-vdW-DF2": -0.8, "RPBE": -3.7, "ωB97M-V on a cluster": -4.2}, "spread_in_decades": 3.4}]}, {"of": "From the path's start over the saddle. The molecule can desorb instead, so this doesn't rank gases by how readily they react.", "rates": [{"celsius": 25, "log10_per_second": {"r²SCAN+rVV10": -4.4, "HSE06-D3(BJ)": -9.3, "rev-vdW-DF2": -1.1, "RPBE": null, "ωB97M-V on a cluster": -10.8}, "spread_in_decades": 9.7}, {"celsius": 250, "log10_per_second": {"r²SCAN+rVV10": 2.9, "HSE06-D3(BJ)": 0.2, "rev-vdW-DF2": 4.8, "RPBE": null, "ωB97M-V on a cluster": -0.7}, "spread_in_decades": 5.5}]}, {"of": "Backwards from the path's end over the saddle. The molecule can desorb instead, so this doesn't rank gases by how readily they react.", "rates": [{"celsius": 25, "log10_per_second": {"r²SCAN+rVV10": -14.3, "HSE06-D3(BJ)": -16.0, "rev-vdW-DF2": -9.9, "RPBE": null, "ωB97M-V on a cluster": -21.0}, "spread_in_decades": 11.1}, {"celsius": 250, "log10_per_second": {"r²SCAN+rVV10": -2.8, "HSE06-D3(BJ)": -3.8, "rev-vdW-DF2": -0.3, "RPBE": null, "ωB97M-V on a cluster": -6.6}, "spread_in_decades": 6.3}]}]}, "notes": ["A separate search over sites and conformers found no product of this equation alone that lies more than 0.05 eV below this path's.", "CCSD(T) on a cluster gave no energy for the saddle. Its T₁ diagnostic of 0.047 is too large for one reference to be trusted."], "states": {"about": "All of these are r²SCAN+rVV10's, unless a key names another method. An atom's number is its place in the cell, and a bonded neighbour is any atom within about 1.3 times the sum of the covalent radii, which at a saddle can be a mere contact. Energies count from the surface before the step, with any arriving gas far away. An imaginary wavenumber is from DFT's curvature along a direction that the optimiser's model gave, so its size is roughly a lower limit. Stiff vibrations are the harmonic ones above 1300 cm⁻¹, of the atoms around the reacting bonds alone. An atom's moment is that within its Voronoi cell. A slab's gap and edges are those of the whole thin slab at its k-points, surface states and underside included, so they aren't the material's own. Those points omit Γ, so they can overstate even the slab's gap, and serve only to compare states. Where a molecule has no bound empty level, its LUMO is a state of its box. The dipole is the whole cell's, and is positive where its positive end is on top. Bader's charges are left out where their basins were doubtful, and on a slab with covalent bonds between like atoms, where their signs can mislead. Hirshfeld's are on another scale, and are usually several times smaller. ", "in_order": [{"state": "the surface before the step", "is": "a minimum", "stiff_vibrations_per_cm": [2159], "bonded_neighbours_Å": {"Si49": "Si41 2.34, Si48 2.34, Si52 2.40"}, "hirshfeld_charges_e": {"Si49": 0.02}, "moments_muB": {"cell": 1.0, "Si49": 0.67}, "gap_eV": {"r²SCAN+rVV10": 1.13, "HSE06-D3(BJ)": 1.48}, "band_edges_from_the_vacuum_eV": {"r²SCAN+rVV10": {"highest_filled": -5.11, "lowest_empty": -3.98}, "HSE06-D3(BJ)": {"highest_filled": -5.3, "lowest_empty": -3.83}}, "dipole_e_Å": 0.03}, {"state": "the arriving gas", "is": "a molecule of COF₂", "lengths_Å": {"F82–C80": 1.32}, "stiff_vibrations_per_cm": [1967], "bonded_neighbours_Å": {"C80": "O81 1.17, F82 1.32, F83 1.32", "F82": "C80 1.32"}, "hirshfeld_charges_e": {"C80": 0.34, "F82": -0.06}, "homo_lumo_gap_eV": {"r²SCAN+rVV10": 7.49, "HSE06-D3(BJ)": 9.05}}, {"state": "the path's start", "is": "a minimum", "energy_eV": -0.23, "lengths_Å": {"Si49–F82": 3.7, "F82–C80": 1.32}, "stiff_vibrations_per_cm": [1939, 2157], "bonded_neighbours_Å": {"Si49": "Si41 2.34, Si48 2.34, Si52 2.40", "C80": "O81 1.18, F82 1.32, F83 1.32", "F82": "C80 1.32"}, "hirshfeld_charges_e": {"Si49": 0.0, "C80": 0.33, "F82": -0.05}, "moments_muB": {"cell": 1.0, "Si49": 0.62}, "gap_eV": {"r²SCAN+rVV10": 1.09, "HSE06-D3(BJ)": 1.45}, "dipole_e_Å": 0.15}, {"state": "the saddle", "is": "a saddle", "energy_eV": 0.84, "lengths_Å": {"Si49–F82": 2.11, "F82–C80": 1.51}, "angles_deg": {"C80–F82–Si49": 128}, "imaginary_wavenumber_per_cm": 646, "stiff_vibrations_per_cm": [1797, 2165], "bonded_neighbours_Å": {"Si49": "F82 2.11, Si41 2.33, Si48 2.33, Si52 2.39", "C80": "O81 1.19, F83 1.33, F82 1.51", "F82": "C80 1.51, Si49 2.11"}, "hirshfeld_charges_e": {"Si49": 0.1, "C80": 0.25, "F82": -0.09}, "moments_muB": {"cell": 1.0, "C80": 0.34, "Si49": 0.26}, "gap_eV": {"r²SCAN+rVV10": 0.68, "HSE06-D3(BJ)": 0.93}, "dipole_e_Å": -0.06}, {"state": "the path's end", "is": "a minimum", "energy_eV": -0.76, "lengths_Å": {"Si49–F82": 1.63, "F82–C80": 2.67}, "stiff_vibrations_per_cm": [1892, 2155], "bonded_neighbours_Å": {"Si49": "F82 1.63, Si41 2.35, Si48 2.36, Si52 2.41", "C80": "O81 1.17, F83 1.32", "F82": "Si49 1.63"}, "hirshfeld_charges_e": {"Si49": 0.18, "C80": 0.23, "F82": -0.2}, "moments_muB": {"cell": 1.0, "C80": 0.67, "O81": 0.17, "F83": 0.14}, "gap_eV": {"r²SCAN+rVV10": 1.28, "HSE06-D3(BJ)": 1.83}, "dipole_e_Å": 0.02}, {"state": "the surface after the step", "is": "a minimum", "lengths_Å": {"Si49–F82": 1.62}, "stiff_vibrations_per_cm": [2159], "bonded_neighbours_Å": {"Si49": "F82 1.62, Si41 2.35, Si48 2.35, Si52 2.41", "F82": "Si49 1.62"}, "hirshfeld_charges_e": {"Si49": 0.18, "F82": -0.2}, "gap_eV": {"r²SCAN+rVV10": 1.66, "HSE06-D3(BJ)": 2.09}, "band_edges_from_the_vacuum_eV": {"r²SCAN+rVV10": {"highest_filled": -5.44, "lowest_empty": -3.79}, "HSE06-D3(BJ)": {"highest_filled": -5.7, "lowest_empty": -3.61}}, "dipole_e_Å": -0.09}, {"state": "the leaving gas", "is": "a molecule of COF", "stiff_vibrations_per_cm": [1923], "bonded_neighbours_Å": {"C80": "O81 1.17, F83 1.33"}, "hirshfeld_charges_e": {"C80": 0.22}, "moments_muB": {"molecule": 1.0, "C80": 0.67, "O81": 0.17, "F83": 0.15}, "homo_lumo_gap_eV": {"r²SCAN+rVV10": 2.95, "HSE06-D3(BJ)": 4.02}}]}, "structures": {"about": "Positions in Å of the reacting groups and the atoms that hold them, with the vacuum along +z. The minima and saddles are r²SCAN+rVV10's. The slab is periodic in its plane, so two bonded atoms may be printed a cell apart.", "the path's start": "Si41 4.15 6.73 13.72; Si48 1.42 4.00 13.73; Si49 3.25 4.90 14.87; Si52 4.95 3.21 14.93; C80 0.93 5.56 17.40; O81 0.07 5.48 16.61; F82 1.62 6.64 17.70; F83 1.36 4.58 18.18", "the saddle": "Si41 4.16 6.75 13.70; Si48 1.40 3.99 13.71; Si49 3.26 4.89 14.78; Si52 4.95 3.21 14.93; C80 1.16 5.34 17.23; O81 0.20 5.51 16.55; F82 2.53 5.57 16.64; F83 1.35 4.36 18.10", "the path's end": "Si41 4.16 6.73 13.71; Si48 1.43 4.00 13.75; Si49 3.26 4.91 14.91; Si52 4.96 3.20 14.93; C80 0.48 5.40 17.52; O81 -0.08 5.35 16.49; F82 2.92 5.32 16.45; F83 0.85 4.39 18.29"}, "run_times": ["search for the step's paths with the learned potential PET-MAD and D3(BJ) (83 atoms): 1,045 s on 16 vCPUs (Intel Xeon).", "starts for a second search with the learned potential PET-MAD and D3(BJ) (83 atoms): 391 s on 8 vCPUs (Intel Xeon).", "searches for saddles and their ends with a learned potential, and not DFT (83 atoms): 48 s on one shared H100.", "search for the lowest product with the learned potential PET-MAD and D3(BJ) (83 atoms): 129 s on 16 vCPUs (AMD EPYC).", "first guesses at the step's saddles with the learned potential PET-MAD and D3(BJ) (83 atoms): 334 s on 16 vCPUs (AMD EPYC).", "relaxations with a learned potential, and not DFT (80 atoms): 12 s on one shared H100.", "checks of the proposed structures with the learned potential PET-MAD and D3(BJ) (83 atoms): 33 s on 8 vCPUs (AMD EPYC).", "single points of a molecule or a capped cluster in HSE06-D3(BJ), ωB97M-V, r²SCAN+rVV10, in a triple-zeta basis, in PySCF, 7 runs (3 to 17 atoms): 21 to 345 s each on 8 vCPUs (AMD EPYC).", "CCSD(T) of a molecule or a capped cluster in a triple-zeta basis, with MP2 in a quadruple-zeta one, in PySCF, 4 runs (13 to 17 atoms): 263 to 2,957 s each on 16 vCPUs (AMD EPYC).", "CCSD(T) of a molecule or a capped cluster in a triple-zeta basis, with MP2 in a quadruple-zeta one, in PySCF, 3 runs (3 to 14 atoms): 21 to 96 s each on 8 vCPUs (AMD EPYC)."]}